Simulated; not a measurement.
{"formula": "AgCd2AlTe4", "space_group": "I-42m", "property": "Bader charges", "method": {"name": "r²SCAN+rVV10, with Bader's analysis of the density", "program": "our DFT code", "known_error": "In our tests on over 100 crystals, our DFT code's and VASP's mean charges of an element differed by 0.01 e in the median, and by about 0.3 e at most, in perchlorates, where our DFT code's match a calculation with all the electrons."}, "notes": ["A Bader charge is not an oxidation state: in a salt it's usually smaller, and in an alloy it also counts how the atoms share the space.", "Our own script averages the atoms' charges, and gives any maximum of the density on a bond between two like atoms of a non-metal or metalloid to those atoms.", "The values leave out spin–orbit coupling.", "The remaining notes are on the crystal's structure and ground state.", "r²SCAN+rVV10 puts Cu's and Ag's filled d levels too high, so such a compound's gap is typically 0.6 to 1.1 eV too narrow, and can close.", "With spin–orbit coupling a gap in r²SCAN+rVV10 is usually too narrow, so it needn't be nearer the real one than the gap without."], "values": {"mean_charges_e": {"Ag": 0.16, "Cd": 0.6, "Al": 2.0, "Te": -0.84}, "mean_basin_volumes_Å3": {"Ag": 25.7, "Cd": 24.2, "Al": 8.5, "Te": 44.1}}, "structure": {"cell": {"a": 6.431, "c": 12.524}, "sites": [["Ag", "2a", 0, 0, 0], ["Cd", "4d", 0, 0.5, 0.25], ["Al", "2b", 0, 0, 0.5], ["Te", "8i", 0.239, 0.239, 0.3825]], "relaxed_in": "r²SCAN+rVV10", "starting_structure": "a calculated one, made by putting other elements into a structure from the Materials Project or the Crystallography Open Database and relaxing it with the learned potential PET-OMat"}, "ground_state": {"method": "r²SCAN+rVV10", "program": "our DFT code", "energy_above_hull_meV_per_atom": 1, "magnetic_order": "none"}, "run_times": {"this_property": ["Our DFT code, r²SCAN+rVV10 single point with Bader charges (8 atoms, 147 k-points): 46 s on 4 vCPUs (Intel Xeon)."]}}